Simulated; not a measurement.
{"series": "AlN with 2n Mg on cation sites and n V on cation sites, in a cell of 48 formula units, stress-free", "what_changes": "the number n", "about": "These values are gathered from the members' own records, and the series may have further members that aren't given here. A pair of members is compared in the methods that have both. The methods disagree on it if two put it in opposite orders, each by more than any stated margin, and it's otherwise too close to tell if one is within that margin. Signs are counted likewise. A percentage is null where the mean size is within the margin. Agreement between methods doesn't show that they're right.", "quantities": [{"quantity": "the rock salt phase's energy over the wurtzite phase's, in meV per formula unit", "methods_and_checks": ["DFT, from structures that the learned potential PET-MAD proposed. Each semilocal functional has its own relaxations, and any other method is a single point on those of r²SCAN+rVV10. Rock salt's cations are always quasi-random. The nearest checks against measurements follow, for r²SCAN+rVV10. The dopant's share past which rock salt is lower than wurtzite, against where it first appears in films: 33% off on 4 values (mark 25%). This missed our marks. It's 49% against 35 to 40% in AlScN, 37% against 58% in ZnMgO, and 19% against 30% in AlCrN."], "members": [{"member": "n = 0 (Al48N48)", "r²SCAN+rVV10": 300.9, "r²SCAN": 342.2, "PBEsol": 208.7, "LDA": 194.0, "HSE06": 290.4, "RPA@r²SCAN": 313.4}, {"member": "n = 1 (Al45Mg2VN48)", "r²SCAN+rVV10": 269.9, "r²SCAN": 311.6, "PBEsol": 181.0, "LDA": 164.2, "HSE06": 266.2}, {"member": "n = 2 (Al42Mg4V2N48)", "r²SCAN+rVV10": 260.8, "r²SCAN": 302.9, "PBEsol": 174.5, "LDA": 156.0, "HSE06": 264.3}, {"member": "n = 4 (Al36Mg8V4N48)", "r²SCAN+rVV10": 197.5, "r²SCAN": 239.9, "PBEsol": 119.0, "LDA": 96.8, "HSE06": 211.2}, {"member": "n = 6 (Al30Mg12V6N48)", "r²SCAN+rVV10": 119.9, "r²SCAN": 162.7, "PBEsol": 51.3, "LDA": 25.2, "HSE06": 141.9}, {"member": "n = 8 (Al24Mg16V8N48)", "r²SCAN+rVV10": 46.1, "r²SCAN": 88.7, "PBEsol": -10.2, "LDA": -39.9, "HSE06": 75.6}], "agreement": {"margin": 2.0, "all methods": {"on_each_member's_sign": {"agree": 5, "disagree": 1}, "on_each_pair's_order": {"agree": 14, "disagree": 0, "too_close_to_tell": 1}}, "r²SCAN against r²SCAN+rVV10": {"on_each_member's_sign": {"agree": 6, "disagree": 0}, "on_each_pair's_order": {"agree": 15, "disagree": 0}, "mean_difference": 42.1, "mean_absolute_difference_as_percent_of_the_mean_size": 21.2, "mean_absolute_difference_in_changes_between_members_as_percent_of_their_mean_size": 0.6}, "PBEsol against r²SCAN+rVV10": {"on_each_member's_sign": {"agree": 5, "disagree": 1}, "on_each_pair's_order": {"agree": 15, "disagree": 0}, "mean_difference": -78.5, "mean_absolute_difference_as_percent_of_the_mean_size": 39.4, "mean_absolute_difference_in_changes_between_members_as_percent_of_their_mean_size": 13.9}, "LDA against r²SCAN+rVV10": {"on_each_member's_sign": {"agree": 5, "disagree": 1}, "on_each_pair's_order": {"agree": 15, "disagree": 0}, "mean_difference": -99.8, "mean_absolute_difference_as_percent_of_the_mean_size": 50.1, "mean_absolute_difference_in_changes_between_members_as_percent_of_their_mean_size": 7.9}, "HSE06 against r²SCAN+rVV10": {"on_each_member's_sign": {"agree": 6, "disagree": 0}, "on_each_pair's_order": {"agree": 14, "disagree": 0, "too_close_to_tell": 1}, "mean_difference": 9.08, "mean_absolute_difference_as_percent_of_the_mean_size": 6.9, "mean_absolute_difference_in_changes_between_members_as_percent_of_their_mean_size": 16.1}}}, {"quantity": "the wurtzite phase's gap, in eV", "methods_and_checks": ["DFT, from structures that the learned potential PET-MAD proposed. Each semilocal functional has its own relaxations, and any other method is a single point on those of r²SCAN+rVV10. The gap counts a defect's level. The nearest checks against measurements follow. The HSE06 gap, against AlScN, AlBN, AlYN and ZnMgO films: 12% off on 13 values (mark 10%); the changes are 39% off; 7 of 8 go the right way. This missed our marks."], "members": [{"member": "n = 0 (Al48N48)", "r²SCAN+rVV10": 4.89, "r²SCAN": 4.9, "PBEsol": 4.11, "LDA": 4.42, "HSE06": 5.63, "G₀W₀@r²SCAN": 6.42}, {"member": "n = 1 (Al45Mg2VN48)", "r²SCAN+rVV10": 1.82, "r²SCAN": 1.82, "PBEsol": 1.57, "LDA": 1.57, "HSE06": 2.82}, {"member": "n = 2 (Al42Mg4V2N48)", "r²SCAN+rVV10": 1.85, "r²SCAN": 1.85, "PBEsol": 1.58, "LDA": 1.57, "HSE06": 2.85}, {"member": "n = 4 (Al36Mg8V4N48)", "r²SCAN+rVV10": 1.03, "r²SCAN": 1.04, "PBEsol": 0.85, "LDA": 0.83, "HSE06": 1.98}, {"member": "n = 6 (Al30Mg12V6N48)", "r²SCAN+rVV10": 0.53, "r²SCAN": 0.54, "PBEsol": 0.42, "LDA": 0.4, "HSE06": 1.39}, {"member": "n = 8 (Al24Mg16V8N48)", "r²SCAN+rVV10": 0.68, "r²SCAN": 0.67, "PBEsol": 0.59, "LDA": 0.59, "HSE06": 1.5}], "agreement": {"margin": 0.03, "all methods": {"on_each_member's_sign": {"agree": 6, "disagree": 0}, "on_each_pair's_order": {"agree": 14, "disagree": 0, "too_close_to_tell": 1}}, "r²SCAN against r²SCAN+rVV10": {"on_each_member's_sign": {"agree": 6, "disagree": 0}, "on_each_pair's_order": {"agree": 14, "disagree": 0, "too_close_to_tell": 1}, "mean_difference": 0.00333, "mean_absolute_difference_as_percent_of_the_mean_size": 0.4, "mean_absolute_difference_in_changes_between_members_as_percent_of_their_mean_size": 0.5}, "PBEsol against r²SCAN+rVV10": {"on_each_member's_sign": {"agree": 6, "disagree": 0}, "on_each_pair's_order": {"agree": 14, "disagree": 0, "too_close_to_tell": 1}, "mean_difference": -0.28, "mean_absolute_difference_as_percent_of_the_mean_size": 15.6, "mean_absolute_difference_in_changes_between_members_as_percent_of_their_mean_size": 15.3}, "LDA against r²SCAN+rVV10": {"on_each_member's_sign": {"agree": 6, "disagree": 0}, "on_each_pair's_order": {"agree": 14, "disagree": 0, "too_close_to_tell": 1}, "mean_difference": -0.237, "mean_absolute_difference_as_percent_of_the_mean_size": 13.1, "mean_absolute_difference_in_changes_between_members_as_percent_of_their_mean_size": 9.2}, "HSE06 against r²SCAN+rVV10": {"on_each_member's_sign": {"agree": 6, "disagree": 0}, "on_each_pair's_order": {"agree": 14, "disagree": 0, "too_close_to_tell": 1}, "mean_difference": 0.895, "mean_absolute_difference_as_percent_of_the_mean_size": 49.7, "mean_absolute_difference_in_changes_between_members_as_percent_of_their_mean_size": 7.4}}}, {"quantity": "the barrier to uniform reversal by the layered hexagonal structure, in meV per formula unit", "methods_and_checks": ["DFT, from structures that the learned potential PET-MAD proposed. Each semilocal functional has its own relaxations, and any other method is a single point on those of r²SCAN+rVV10. A barrier is its top over the starting state, so it leaves out the larger climb from any lower structure on the way. Barriers have no measured values. The nearest checks against measurements follow, for r²SCAN+rVV10. The steepest slope of a uniform reversal's energy against its polarisation, in stress-free cells, against alloy films' coercive fields: 4.0 times as large on 9 values (mark 50%). This missed our marks. In clamped AlScN it's 6 times. Films switch by nuclei and moving walls. That slope's relative changes, against those of coercive fields: the changes are 39% off; 12 of 14 go the right way. This met our marks."], "members": [{"member": "n = 0 (Al48N48)", "r²SCAN+rVV10": 226.2, "r²SCAN": 234.8, "PBEsol": 194.5, "LDA": 194.1, "HSE06": 223.6, "RPA@r²SCAN": 243.0}, {"member": "n = 1 (Al45Mg2VN48)", "r²SCAN+rVV10": 194.8, "r²SCAN": 203.4, "PBEsol": 164.6, "LDA": 162.7, "HSE06": 194.3}, {"member": "n = 2 (Al42Mg4V2N48)", "r²SCAN+rVV10": 176.9, "r²SCAN": 185.6, "PBEsol": 147.8, "LDA": 145.0, "HSE06": 178.6}, {"member": "n = 4 (Al36Mg8V4N48)", "r²SCAN+rVV10": 146.9, "r²SCAN": 156.4, "PBEsol": 119.6, "LDA": 113.3, "HSE06": 155.8}, {"member": "n = 6 (Al30Mg12V6N48)", "r²SCAN+rVV10": 79.2, "r²SCAN": 88.0, "PBEsol": 59.7, "LDA": 52.6, "HSE06": 88.6}, {"member": "n = 8 (Al24Mg16V8N48)", "note": "No value, as the reversed state had 1 of its 24 columns turn back."}], "agreement": {"margin": 2.0, "all methods": {"on_each_member's_sign": {"agree": 5, "disagree": 0}, "on_each_pair's_order": {"agree": 10, "disagree": 0}}, "r²SCAN against r²SCAN+rVV10": {"on_each_member's_sign": {"agree": 5, "disagree": 0}, "on_each_pair's_order": {"agree": 10, "disagree": 0}, "mean_difference": 8.84, "mean_absolute_difference_as_percent_of_the_mean_size": 5.4, "mean_absolute_difference_in_changes_between_members_as_percent_of_their_mean_size": 0.6}, "PBEsol against r²SCAN+rVV10": {"on_each_member's_sign": {"agree": 5, "disagree": 0}, "on_each_pair's_order": {"agree": 10, "disagree": 0}, "mean_difference": -27.6, "mean_absolute_difference_as_percent_of_the_mean_size": 16.7, "mean_absolute_difference_in_changes_between_members_as_percent_of_their_mean_size": 8.0}, "LDA against r²SCAN+rVV10": {"on_each_member's_sign": {"agree": 5, "disagree": 0}, "on_each_pair's_order": {"agree": 10, "disagree": 0}, "mean_difference": -31.3, "mean_absolute_difference_as_percent_of_the_mean_size": 19.0, "mean_absolute_difference_in_changes_between_members_as_percent_of_their_mean_size": 4.2}, "HSE06 against r²SCAN+rVV10": {"on_each_member's_sign": {"agree": 5, "disagree": 0}, "on_each_pair's_order": {"agree": 10, "disagree": 0}, "mean_difference": 3.38, "mean_absolute_difference_as_percent_of_the_mean_size": 2.8, "mean_absolute_difference_in_changes_between_members_as_percent_of_their_mean_size": 9.8}}}, {"quantity": "the barrier on the lowest free path found, in meV per formula unit", "methods_and_checks": ["DFT, from structures that the learned potential PET-MAD proposed. Each semilocal functional has its own relaxations, and any other method is a single point on those of r²SCAN+rVV10. A barrier is its top over the starting state, so it leaves out the larger climb from any lower structure on the way. On a free path the rows of atoms needn't reverse in step, so its barrier depends on the cell's size. The main method is r²SCAN+rVV10. The other methods have only the saddle that is highest in the main one. Barriers have no measured values. The nearest checks against measurements follow, for r²SCAN+rVV10. The steepest slope of a uniform reversal's energy against its polarisation, in stress-free cells, against alloy films' coercive fields: 4.0 times as large on 9 values (mark 50%). This missed our marks. In clamped AlScN it's 6 times. Films switch by nuclei and moving walls. That slope's relative changes, against those of coercive fields: the changes are 39% off; 12 of 14 go the right way. This met our marks."], "members": [{"member": "n = 0 (Al48N48)", "r²SCAN+rVV10": 95.0, "r²SCAN": 91.4, "PBEsol": 92.5, "LDA": 96.0, "HSE06": 92.0}, {"member": "n = 1 (Al45Mg2VN48)", "r²SCAN+rVV10": 87.9, "r²SCAN": 84.4, "PBEsol": 85.6, "LDA": 89.1, "HSE06": 84.8}, {"member": "n = 2 (Al42Mg4V2N48)", "r²SCAN+rVV10": 84.2, "r²SCAN": 80.9, "PBEsol": 81.7, "LDA": 84.9, "HSE06": 80.8}, {"member": "n = 4 (Al36Mg8V4N48)", "r²SCAN+rVV10": 82.2, "r²SCAN": 79.6, "PBEsol": 79.1, "LDA": 81.6, "HSE06": 80.4}, {"member": "n = 6 (Al30Mg12V6N48)", "r²SCAN+rVV10": 67.6, "r²SCAN": 64.6, "PBEsol": 65.2, "HSE06": 65.2}, {"member": "n = 8 (Al24Mg16V8N48)", "note": "No value, for a reason that its own record gives."}]}, {"quantity": "the polarisation that reverses by the layered hexagonal structure, in μC/cm²", "methods_and_checks": ["DFT, from structures that the learned potential PET-MAD proposed. Each semilocal functional has its own relaxations, and any other method is a single point on those of r²SCAN+rVV10. The nearest checks against measurements follow, for r²SCAN+rVV10. The polarisation, against the remanent one of AlScN, AlBN, AlYN, AlGdN, GaScN and ZnMgO films: 7% off on 15 values (mark 10%); the changes are 37% off; 6 of 6 go the right way. This met our marks."], "members": [{"member": "n = 0 (Al48N48)", "r²SCAN+rVV10": 135.0, "r²SCAN": 134.7, "PBEsol": 133.8, "LDA": 136.0}, {"member": "n = 1 (Al45Mg2VN48)", "r²SCAN+rVV10": 133.5, "r²SCAN": 133.3, "PBEsol": 132.3, "LDA": 134.4}, {"member": "n = 2 (Al42Mg4V2N48)", "r²SCAN+rVV10": 131.6, "r²SCAN": 131.4, "PBEsol": 130.4, "LDA": 132.5}, {"member": "n = 4 (Al36Mg8V4N48)", "r²SCAN+rVV10": 131.2, "r²SCAN": 131.1, "PBEsol": 130.0, "LDA": 132.0}, {"member": "n = 6 (Al30Mg12V6N48)", "r²SCAN+rVV10": 127.9, "r²SCAN": 127.8, "PBEsol": 126.5, "LDA": 128.1}, {"member": "n = 8 (Al24Mg16V8N48)", "note": "No value, as the reversed state had 1 of its 24 columns turn back."}], "agreement": {"margin": 0.3, "all methods": {"on_each_member's_sign": {"agree": 5, "disagree": 0}, "on_each_pair's_order": {"agree": 9, "disagree": 0, "too_close_to_tell": 1}}, "r²SCAN against r²SCAN+rVV10": {"on_each_member's_sign": {"agree": 5, "disagree": 0}, "on_each_pair's_order": {"agree": 9, "disagree": 0, "too_close_to_tell": 1}, "mean_difference": -0.18, "mean_absolute_difference_as_percent_of_the_mean_size": 0.1, "mean_absolute_difference_in_changes_between_members_as_percent_of_their_mean_size": 3.0}, "PBEsol against r²SCAN+rVV10": {"on_each_member's_sign": {"agree": 5, "disagree": 0}, "on_each_pair's_order": {"agree": 10, "disagree": 0}, "mean_difference": -1.24, "mean_absolute_difference_as_percent_of_the_mean_size": 0.9, "mean_absolute_difference_in_changes_between_members_as_percent_of_their_mean_size": 2.4}, "LDA against r²SCAN+rVV10": {"on_each_member's_sign": {"agree": 5, "disagree": 0}, "on_each_pair's_order": {"agree": 10, "disagree": 0}, "mean_difference": 0.76, "mean_absolute_difference_as_percent_of_the_mean_size": 0.6, "mean_absolute_difference_in_changes_between_members_as_percent_of_their_mean_size": 10.3}}}]}